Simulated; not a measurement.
{"formula": "La5Pt2", "space_group": "C2/c", "property": "magnetic ground state among collinear orders", "method": {"name": "r²SCAN", "program": "dft", "known_error": "On metals with no moment on V to Ni or in an f shell in our tests, it told rightly whether a magnet has a net moment or is an antiferromagnet in 4 of 7, gave moments to 7 of 18 that have no magnetic order, and made weak magnets' moments several times too large. Its competing phases and elements may have used any of our builds. Put on one zero, their energies agreed within 0.13 meV per atom in nine of ten, but about one magnetic run in fifty ended in another state."}, "notes": ["The moments are spins alone, and a site's is that within a sphere whose radius is about 0.4 of its atom's shortest bond.", "A label such as La2 counts that element's sites, in the structure's order.", "The values with spin–orbit coupling rest on a further run, with no atom moved and the spins started along c. All the others leave it out.", "The polarisation is averaged over about 0.1 eV."], "caution": "Some of these results are doubtful; see the notes after them.", "values": {"magnetic_order": "ferromagnetic", "kind_of_order_is_decided_in_this_method": false, "net_moment_μB_per_formula_unit": 0.49, "magnetisation_T": 0.026, "site_moments_μB": {"La2": 0.05}, "spin_polarisation_at_fermi_level_percent": 10, "with_spin_orbit": {"net_spin_moment_μB_per_formula_unit": 0.54}, "without_it_on_the_same_k_points": {"net_spin_moment_μB_per_formula_unit": 0.63}, "list_of_orders": [{"order": "parallel spins", "energy_meV_per_magnetic_atom": 0}, {"order": "no moments", "energy_meV_per_magnetic_atom": 5.1}]}, "structure": {"cell": {"a": 17.659, "b": 6.857, "c": 7.366, "beta": 96.7}, "sites": [["La", "4e", 0, 0.0719, 0.25], ["La", "8f", 0.0934, 0.3966, 0.9239], ["La", "8f", 0.2172, 0.0665, 0.3234], ["Pt", "8f", 0.1099, 0.1952, 0.5807]], "relaxed_in": "r²SCAN", "starting_structure": "a calculated one from the Open Quantum Materials Database"}, "ground_state": {"method": "r²SCAN", "program": "dft", "energy_above_hull_meV_per_atom": 16}, "notes_on_the_results": {"notes": ["By their coarse meshes of k-points, the list's energies can be several meV off.", "The magnetic order is undecided, since a rougher run with opposed spins, which are slight within the atomic spheres, ended near or below parallel spins and wasn't followed up. The values are for the lowest of the other states. DFT often gives a metal weak moments that the real one lacks, so this one's may not be real.", "No state is clearly lower than this one, of those found from ten collinear starts. The list's distances and energies, per magnetic atom, are from rougher runs with fewer k-points, on the structure relaxed from parallel spins. With the full k-points, and relaxed only where that promised a gain, the best other state lies 5.2 meV per magnetic atom higher. Most of the moment lies outside the spheres of the atoms that count as magnetic, so these energies aren't couplings between those atoms' spins. One rougher run, whose opposed spins are slight within the atomic spheres, ended 1.2 meV per magnetic atom below parallel spins, and isn't counted among the other states. So parallel spins may lead by less or not at all. The atoms that count as magnetic here are 2/5 of the La."]}}